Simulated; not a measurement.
{"formula": "Co5Ni4", "space_group": "I4/mmm", "property": "plasma frequency and Fermi velocity", "method": {"name": "r²SCAN", "program": "The DFT code and BoltzTraP2 26.3.1", "known_error": "In our tests on 28 metals, its plasma frequencies missed the measured ones by 13% in the median and were mostly too high, most of all in the magnets Fe and FeSn, at 1.7 and 2.6 times the measured."}, "notes": ["BoltzTraP2 interpolated the bands from 513 irreducible k-points. The sums over the Fermi surface are at 300 K, without spin–orbit coupling. The plasma frequency is Drude's, unscreened. All electrons are taken to have one mean free path λ, which isn't calculated. Correlations that make electrons heavier are left out.", "These are the figures of the magnetic order that is given, and can change much with that order.", "The remaining notes are on the crystal's structure and ground state.", "r²SCAN puts the magnetic metals Cr, Fe and Co too low in energy beside many of their compounds, so one that has been made can seem unstable, most of all where that element is among its competing phases.", "r²SCAN can give a metal moments that are too large, or that the real one lacks, and can choose the wrong order."], "values": {"plasma_frequency_eV": 6.34, "rms_fermi_velocity_1e5_m_per_s": 4.38, "resistivity_times_mean_free_path_1e-16_ohm_m2": 8.0, "lowest_plasma_frequency_eV": 6.25, "highest_plasma_frequency_eV": 6.39, "resistivity_times_mean_free_path_along_best_axis_1e-16_ohm_m2": 7.36, "resistivity_times_mean_free_path_along_worst_axis_1e-16_ohm_m2": 8.36, "spin_polarisation_of_current_percent": 73}, "structure": {"cell": {"a": 7.368, "c": 3.514}, "sites": [["Co", "2a", 0, 0, 0], ["Co", "8h", 0.3341, 0.3341, 0], ["Ni", "8i", 0.3337, 0, 0]], "relaxed_in": "r²SCAN", "starting_structure": "a calculated one from the Alexandria database"}, "ground_state": {"method": "r²SCAN", "program": "dft", "energy_above_hull_meV_per_atom": 24, "magnetic_order": "ferromagnetic"}, "notes_on_the_results": {"notes": ["The plasma frequency is 6.39 eV in the ab plane and 6.25 along c, with a root mean square of 6.34.", "The resistivity times λ is 8.36 × 10⁻¹⁶ Ω m² in the ab plane and 7.36 along c, with a harmonic mean of 8.00.", "The mean plasma frequency is 5.89 eV for the majority spin and 2.34 eV for the minority spin, which add in squares. In these sums the two spins have 0.14 and 0.71 states per eV and atom, with root-mean-square velocities of 10.1 and 1.76 × 10⁵ m/s. With one relaxation time, the current's spin polarisation is 73%, in favour of the majority spin."]}, "run_times": {"this_property": ["r²SCAN single point with band energies, 6 runs (9 atoms, 1,029 k-points, spin-polarised): from 15 s (bands at 257 k-points) to 23 s (bands at 320 k-points) on 16 vCPUs (AMD EPYC), summing to 1.8 min.", "BoltzTraP2, band interpolation and Boltzmann transport, 3 runs (9 atoms, 21 bands): from 39 s (513 irreducible k-points) to 41 s (210 irreducible k-points) on 4 vCPUs (AMD EPYC), summing to 2.0 min.", "Together these used 37 vCPU-minutes."]}}